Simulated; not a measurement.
{"conductor": "NiAl (CsCl type)", "space_group": "Pm-3m (221)", "shape": "a free-standing (111) film with both faces ending in Al", "atoms_in_the_bare_cut's_repeat": "Al7Ni6", "cover_on_the_upper_face": "F", "nominal_thickness_nm_at_r²SCAN's_lattice": 1.07, "series": ["The (111) films of NiAl (CsCl type) with both faces ending in Al, with F on the upper face", "Covers on the 1.07 nm (111) film of NiAl (CsCl type) with both faces ending in Al"], "about": "The ballistic conductance counts the channels that are open along the current, with the atoms at rest. It's the most that this perfect periodic structure could pass, with ideal contacts, and isn't a resistivity: a real line conducts far less once it's longer than a mean free path, and roughness can scatter its surface's states most.", "method": "Plane-wave PAW DFT in VASP, in r²SCAN, PBEsol and RPBE, at 450 eV, with the datasets F, Al and Ni, about 13 Å of vacuum and no dipole correction. The structure is r²SCAN's, and in PBEsol and RPBE it's scaled evenly to that method's own bulk volume, without being relaxed again. The self-consistent run, which gives the work function, has a Gaussian smearing of 0.06 eV, and k-points that span 60 Å or more. In its fixed potential we took the bands and their slopes at 625 k-points in r²SCAN, on a mesh that is 3 times as fine near the Fermi level. Our own script then continued each level linearly across its cell of that mesh, found the chemical potential at 300 K, and averaged the number of open channels over the electrons' energies. The bulk's values are calculated likewise, along the same direction. The nominal thickness is that of a layer that holds the conductor's atoms at the bulk's mean volume for an atom. The adsorption energy is over the bare film and half of a molecule of F2, at 0 K and with no zero-point energy, so a negative one binds. 1 fΩ m² is 10⁻¹⁵ Ω m², and one quantum is 77.5 µS.", "structure_found_by": "It's a flat cut through the crystal. It keeps r²SCAN's bulk lattice along its plane, in the shortest repeat. PBEsol relaxed all its atoms, both as cut and from a shaken start with no symmetry. The shaken one ended no lower, to within 6 meV, so r²SCAN then relaxed the other. Longer repeats and other packings weren't searched, so it needn't be the lowest form, and a real film might reconstruct or break up. One F atom in each repeat was then set on the upper face at 6 places in turn, and the whole film was shaken and relaxed in PBEsol. Those ended up to 0.00 eV apart, and r²SCAN relaxed the lowest, in any symmetry that it nearly had and that cost it no energy. Other coverages, other orders and starts beneath the face weren't tried. The cover has one atom in each repeat of the bare film, or 7.1 per nm². It's perfectly ordered, so it changes the bands but scatters nothing. Its atoms lie 4.0 Å apart, in rows that are 3.5 Å apart and run at 60° to [10-1] and 30° to [1-21]. r²SCAN's relaxation has 0.1 eV of smearing, and k-points that span 40 Å or more. With those it also tried a start with parallel moments and one with mixed signs. No moment of 0.1 μB stayed that lowers the cell by 3 meV, so the final runs start with no spin.", "tests": "Our sums gave free electrons' exact conductance within 1% in one, two and three dimensions, but they can miscount at a node or a small gap, usually upwards, unless the mesh there is very fine. Several metals' bulk conductances are within about 1% of those that a second code, our DFT code, gave by another method, and CoSi's and CuAl2's within 3%. A finer mesh moved most tested bulks' by at most about 1%. In seven films, of Cu, Ru, Mo, NiAl, MoP, CoSi and NbAs, a cutoff of 600 eV, 5 Å more vacuum, denser k-points or a finer mesh for the bands moved r²SCAN's conductance by at most 1.1%, its excess energy by 0.4% and its work function by 0.03 eV (0.7%). ", "lab_check": "The conductance hasn't been checked against measurements. The work functions missed our check, on 24 clean faces of ten elements, in films of 1.5 nm or more, against Derry, Kern and Worth's recommended values (as arXiv:1902.07811 quotes them). On average r²SCAN's were 0.28 eV (5.9%) off, PBEsol's 0.20 eV (4.2%) and RPBE's 0.41 eV (8.7%), mostly too low, where our mark was 5%. Their changes between faces were 38 to 43% off, against a mark of 35%, though about 89% had the right sign.", "results": {"r²SCAN": {"ballistic_conductance_along": {"[10-1]": {"in_quanta_of_2e2_over_h_per_nm_of_width": 8.88, "per_area_of_the_cross_section_per_fOhm_m2": 0.641, "the_bulk's_per_fOhm_m2": 1.03, "over_the_bulk's": 0.623, "over_the_bare_film's": 0.903, "quanta_with_the_chemical_potential_shifted_by_eV": {"-0.2": 10.5, "-0.1": 8.41, "+0.1": 10.3, "+0.2": 9.6}, "conductivity_over_the_bulk's_if_all_states_had_one_lifetime": 0.515}, "[1-21]": {"in_quanta_of_2e2_over_h_per_nm_of_width": 9.0, "per_area_of_the_cross_section_per_fOhm_m2": 0.649, "the_bulk's_per_fOhm_m2": 1.05, "over_the_bulk's": 0.62, "over_the_bare_film's": 0.908, "quanta_with_the_chemical_potential_shifted_by_eV": {"-0.2": 10.8, "-0.1": 8.59, "+0.1": 10.3, "+0.2": 9.62}, "conductivity_over_the_bulk's_if_all_states_had_one_lifetime": 0.515}}, "density_of_states_at_the_chemical_potential_per_eV_and_atom_of_the_conductor": 0.394, "the_bulk's_density_of_states": 0.391, "mean_of_the_two_faces'_work_functions_eV": 6.03, "adsorption_energy_eV_per_atom": -4.46}, "PBEsol": {"lengths_scaled_by": 1.0003, "ballistic_conductance_along": {"[10-1]": {"in_quanta_of_2e2_over_h_per_nm_of_width": 9.31, "per_area_of_the_cross_section_per_fOhm_m2": 0.671, "the_bulk's_per_fOhm_m2": 1.03, "over_the_bulk's": 0.651, "over_the_bare_film's": 0.943, "quanta_with_the_chemical_potential_shifted_by_eV": {"-0.2": 10.9, "-0.1": 8.68, "+0.1": 10.5, "+0.2": 9.89}, "conductivity_over_the_bulk's_if_all_states_had_one_lifetime": 0.537}, "[1-21]": {"in_quanta_of_2e2_over_h_per_nm_of_width": 9.43, "per_area_of_the_cross_section_per_fOhm_m2": 0.68, "the_bulk's_per_fOhm_m2": 1.05, "over_the_bulk's": 0.648, "over_the_bare_film's": 0.951, "quanta_with_the_chemical_potential_shifted_by_eV": {"-0.2": 11.2, "-0.1": 8.89, "+0.1": 10.5, "+0.2": 9.9}, "conductivity_over_the_bulk's_if_all_states_had_one_lifetime": 0.537}}, "density_of_states_at_the_chemical_potential_per_eV_and_atom_of_the_conductor": 0.415, "the_bulk's_density_of_states": 0.401, "mean_of_the_two_faces'_work_functions_eV": 5.93, "adsorption_energy_eV_per_atom": -4.2}, "RPBE": {"lengths_scaled_by": 1.0186, "ballistic_conductance_along": {"[10-1]": {"in_quanta_of_2e2_over_h_per_nm_of_width": 9.39, "per_area_of_the_cross_section_per_fOhm_m2": 0.665, "the_bulk's_per_fOhm_m2": 0.997, "over_the_bulk's": 0.667, "over_the_bare_film's": 0.966, "quanta_with_the_chemical_potential_shifted_by_eV": {"-0.2": 10.6, "-0.1": 8.87, "+0.1": 10.4, "+0.2": 9.95}, "conductivity_over_the_bulk's_if_all_states_had_one_lifetime": 0.548}, "[1-21]": {"in_quanta_of_2e2_over_h_per_nm_of_width": 9.5, "per_area_of_the_cross_section_per_fOhm_m2": 0.673, "the_bulk's_per_fOhm_m2": 1.01, "over_the_bulk's": 0.663, "over_the_bare_film's": 0.966, "quanta_with_the_chemical_potential_shifted_by_eV": {"-0.2": 10.9, "-0.1": 9.07, "+0.1": 10.4, "+0.2": 9.95}, "conductivity_over_the_bulk's_if_all_states_had_one_lifetime": 0.548}}, "density_of_states_at_the_chemical_potential_per_eV_and_atom_of_the_conductor": 0.445, "the_bulk's_density_of_states": 0.425, "mean_of_the_two_faces'_work_functions_eV": 5.82, "adsorption_energy_eV_per_atom": -4.13}}, "agreement_on_the_conductance_per_area": {"[10-1]": {"range_across_methods_as_percent_of_their_mean": 5, "it_is": "below the bulk's in every method"}, "[1-21]": {"range_across_methods_as_percent_of_their_mean": 5, "it_is": "below the bulk's in every method"}}, "inside_the_film": {"about": "In r²SCAN. The shares of the conductance along [10-1] weigh each state by its projections on the atoms' spheres, which favour d orbitals.", "layers": 13, "spacings_of_the_top_layers_in_the_bulk_and_here_A": [[0.826, 1.088], [0.826, 0.473], [0.826, 0.957]], "the_cover": {"atoms_per_nm2": 7.1, "height_over_the_conductor's_highest_atom_A": 1.64, "bonds_within_1.25_times_its_shortest_A": {"Al": [1.64]}, "percent_of_the_conductance": 1.0}, "percent_of_the_conductance_by_layer_from_the_top": [["Al", 1.4], ["Ni", 14.2], ["Al", 1.7], ["Ni", 15.9], ["Al", 1.4], ["Ni", 16.0], ["Al", 1.5], ["Ni", 17.5], ["Al", 1.2], ["Ni", 14.9], ["Al", 1.5], ["Ni", 10.3], ["Al", 1.7]]}, "structure_in_r²SCAN": {"repeat_A": [[4.0469, 0.0, 0.0], [2.0234, 3.5047, 0.0]], "currents'_directions": {"[10-1]": [1.0, 0.0, 0.0], "[1-21]": [0.0, -1.0, 0.0]}, "atoms_A": [["Al", 0.001, 0.002, 7.524], ["Ni", 2.025, 1.171, 8.371], ["Al", 4.048, 2.339, 9.046], ["Ni", 0.001, 0.002, 9.964], ["Al", 2.025, 1.171, 10.802], ["Ni", 4.048, 2.339, 11.574], ["Al", 0.001, 0.002, 12.426], ["Ni", 2.025, 1.171, 13.35], ["Al", 4.048, 2.339, 14.024], ["Ni", 0.001, 0.002, 14.917], ["Al", 2.025, 1.171, 15.875], ["Ni", 4.048, 2.339, 16.348], ["Al", 0.001, 0.002, 17.436], ["F", 0.001, 0.002, 19.08]]}, "run_times": ["r²SCAN relaxation of a bulk crystal, in VASP, 4 runs (1 to 2 atoms): 11 to 28 s each on 16 vCPUs (AMD EPYC).", "r²SCAN bands of a bulk crystal, in VASP (2 atoms): 209 s on 16 vCPUs (AMD EPYC).", "PBEsol relaxation of a bulk crystal, in VASP, 4 runs (1 to 2 atoms): 6 to 8 s each on 16 vCPUs (AMD EPYC).", "PBEsol bands of a bulk crystal, in VASP (2 atoms): 84 s on 16 vCPUs (AMD EPYC).", "RPBE relaxation of a bulk crystal, in VASP, 4 runs (1 to 2 atoms): 6 to 10 s each on 16 vCPUs (AMD EPYC).", "RPBE bands of a bulk crystal, in VASP (2 atoms): 85 s on 16 vCPUs (AMD EPYC).", "PBEsol relaxation of a film, in VASP, 9 runs (13 to 14 atoms): 53 to 1,670 s each on 16 vCPUs (AMD EPYC, Intel Xeon).", "r²SCAN relaxation of a film, in VASP, 2 runs (13 to 14 atoms): 159 to 284 s each on 16 vCPUs (AMD EPYC, Intel Xeon).", "r²SCAN single point of a film, in VASP, 5 runs (13 to 14 atoms): 225 to 522 s each on 16 vCPUs (AMD EPYC, Intel Xeon).", "r²SCAN bands of a film, in VASP, 2 runs (13 to 14 atoms): 3,808 to 4,679 s each on 16 vCPUs (AMD EPYC, Intel Xeon).", "r²SCAN single point of a bulk crystal, in VASP, 2 runs (1 to 2 atoms): 20 to 50 s each on 16 vCPUs (AMD EPYC, Intel Xeon).", "PBEsol bands of a film, in VASP, 2 runs (13 to 14 atoms): 803 to 1,810 s each on 16 vCPUs (AMD EPYC, Intel Xeon).", "PBEsol single point of a bulk crystal, in VASP, 2 runs (1 to 2 atoms): 5 to 26 s each on 16 vCPUs (AMD EPYC, Intel Xeon).", "RPBE bands of a film, in VASP, 2 runs (13 to 14 atoms): 1,400 to 1,807 s each on 16 vCPUs (AMD EPYC).", "RPBE single point of a bulk crystal, in VASP, 2 runs (1 to 2 atoms): 25 to 37 s each on 16 vCPUs (AMD EPYC, Intel Xeon).", "PBEsol relaxation of a film, in VASP, which ended unfinished, 5 runs (14 atoms): 1,217 to 1,911 s each on 16 vCPUs (AMD EPYC, Intel Xeon).", "r²SCAN relaxation of a molecule, in VASP, 2 runs (2 atoms): 22 to 31 s each on 16 vCPUs (AMD EPYC).", "r²SCAN single point of a molecule, in VASP (2 atoms): 42 s on 16 vCPUs (AMD EPYC).", "PBEsol single point of a film, in VASP (13 atoms): 79 s on 16 vCPUs (AMD EPYC).", "PBEsol relaxation of a molecule, in VASP, 2 runs (2 atoms): 6 to 47 s each on 16 vCPUs (AMD EPYC).", "PBEsol single point of a molecule, in VASP (2 atoms): 12 s on 16 vCPUs (AMD EPYC).", "RPBE single point of a film, in VASP (13 atoms): 101 s on 16 vCPUs (AMD EPYC).", "RPBE relaxation of a molecule, in VASP, 2 runs (2 atoms): 8 to 17 s each on 16 vCPUs (AMD EPYC).", "RPBE single point of a molecule, in VASP (2 atoms): 12 s on 16 vCPUs (AMD EPYC)."]}